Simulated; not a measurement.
{"formula": "K3LiZr3S8", "space_group": "R-3m", "property": "refractive index and optical absorption", "method": {"name": "r²SCAN by independent particles, moved to HSE06's gap, without excitons, local fields, phonons or spin–orbit coupling", "program": "dft", "known_error": "In our tests on 54 crystals with direct gaps over 1.2 eV, it missed the refractive index measured below the gap by 3% on average, while Abbe numbers were about a quarter too high, and absorption near the edge was often only half the measured."}, "notes": ["The onsets share the error of HSE06's gap. In our tests on 150 semiconductors to which it gave 1 to 4 eV, HSE06 missed the measured gap by 0.3 eV on average, and was up to about 1 eV too narrow in ionic ones.", "Coordinates of k are in the reciprocal axes of the conventional cell.", "The remaining notes are on the crystal's structure and ground state.", "The gap in r²SCAN is typically 20 to 30% too narrow, by our tests."], "caution": "Some of these results are doubtful; see the notes after them.", "values": {"refractive_index_at_long_wavelengths": 2.45, "electronic_permittivity": 6.0, "refractive_index_at_589_nm": 2.78, "refractive_index_at_589_nm_by_polarisation": {"across c": 2.95, "along c": 2.43}, "birefringence_at_long_wavelengths": 0.29, "birefringence_at_589_nm": 0.524, "abbe_number": null, "onset_of_direct_absorption_at_1_per_μm_eV": 1.91, "onset_above_band_gap_eV": 0.12, "onset_of_direct_absorption_at_10_per_μm_eV": 3.03, "direct_absorption_at_589_nm_per_μm": 7.1, "efficiency_of_an_ideal_solar_cell_0.5_μm_thick_by_direct_absorption_percent": 22.4}, "structure": {"cell": {"a": 7.566, "c": 22.065}, "sites": [["K", "9d", 0.5, 0, 0.5], ["Li", "3a", 0, 0, 0], ["Zr", "9e", 0.5, 0, 0], ["S", "6c", 0, 0, 0.2669], ["S", "18h", 0.1598, 0.8402, 0.6034]], "relaxed_in": "r²SCAN", "starting_structure": "a calculated one from the Alexandria database"}, "ground_state": {"method": "r²SCAN", "program": "dft", "energy_above_hull_meV_per_atom": 28, "magnetic_order": "none"}, "notes_on_the_results": {"notes": ["Every transition is moved up by 0.54 eV, which makes the least direct gap 1.90 eV, as in HSE06. The band gap in HSE06 is 1.79 eV, and without phonons nothing is absorbed between the two.", "The transition across r²SCAN's least direct gap, at the zone-boundary point k = (0, 0.5, 1), is weak: its Kane energy 2|p|²/m is 0.16 eV, as a mean over polarisations (0.24 across c and 0.00 along c). The first transition at that point whose mean Kane energy is 1 eV or more lies 1.13 eV higher.", "Some polarisation reaches 1 per μm at 1.90 eV, and at 2.62 eV all of them do, a spread of 0.71 eV. By axis, it is first reached at 1.90 eV across c and 2.62 eV along c.", "Up to 9 eV, the mean ε₂, smoothed by 0.1 eV, has peaks of 1.6 at 2.1 eV, 10 at 3.6 eV and 8.0 at 7.1 eV.", "Light of 589 nm lies above the direct gap, so the index there is the real part of a complex one, which we haven't tested and which can change fast with the wavelength. The mean index rises by 0.0278 from 656 to 486 nm, for an Abbe number of 63.9, which doesn't count, since the crystal absorbs at or near those wavelengths.", "Sunlight (AM1.5G) offers 20.0 mA/cm² above the band gap of 1.79 eV, of which a film 500 nm thick on a mirror, with no reflection at its front, absorbs 16.4 by direct transitions. With only the radiative loss of a perfect absorber with that gap, a film's efficiency would be 22.4%."]}, "run_times": {"this_property": ["HSE06 single point with band energies (15 atoms, 50 k-points, bands at 2 k-points): 13 s on 16 vCPUs (AMD EPYC).", "r²SCAN single point with independent-particle optics (15 atoms, 4×4×4 k-mesh, 139 bands, k·p interpolation between the k-points): 78 s on 4 vCPUs (Intel Xeon).", "r²SCAN single point with independent-particle optics (15 atoms, 4×4×4 k-mesh, 1 k-point for the optics, 38 empty bands): 43 s on 4 vCPUs (Intel Xeon).", "Together these used 12 vCPU-minutes."]}}